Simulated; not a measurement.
{"formula": "CsSmSe2", "space_group": "R-3m", "property": "relaxed structure and formation energy", "method": {"name": "r²SCAN+rVV10", "program": "our DFT code"}, "notes": ["A learned potential took the relaxation's first steps, and DFT finished it. No distortion of lower symmetry was looked for, except any that an order of spins or orbitals brings, so the crystal may be unstable against one.", "The hull is built from a list of measured and predicted phases of these elements, in the same method. Most of those were relaxed by a learned potential and then loosely by DFT, which in a few left the potential's cell as it was.", "The formation energy is relative to bcc Cs, rhombohedral Sm and trigonal Se.", "Our list of phases has no other structure of this formula, so none was compared.", "Sm is calculated as trivalent, with its 4f electrons held in the core, so their moment and levels are left out. Its PAW file is pslibrary's, regenerated with an added f projector that was set by agreement with VASP.", "Holding 4f in the core leaves false steps in formation energy from one lanthanide to the next. The energy above the hull mostly cancels these steps. A frozen 4f shell overstates the lanthanides' contraction. In our r²SCAN tests against measured cells, insulators' volumes were typically 2% too large with Pr or Nd and 1 to 2% too small with Dy to Tm, against 0.5% too large with Y, La or Lu. Sm's empty 4f level may really lie below the conduction band, and narrow the gap.", "The gap in r²SCAN+rVV10 is usually too narrow, unless a real 4f level lies inside it."], "structure": {"cell": {"a": 4.29, "c": 25.001}, "sites": [["Cs", "3a", 0, 0, 0], ["Sm", "3b", 0, 0, 0.5], ["Se", "6c", 0, 0, 0.23]], "relaxed_in": "r²SCAN+rVV10", "before_relaxation": {"source": "a calculated one, made by putting other elements into a structure from the Materials Project or the Crystallography Open Database and relaxing it with the learned potential PET-OMat", "space_group": "R-3m", "cell": {"a": 4.354, "c": 25.15}, "sites": [["Cs", "3a", 0, 0, 0], ["Sm", "3b", 0, 0, 0.5], ["Se", "6c", 0, 0, 0.2294]]}}, "values": {"formation_energy_eV_per_atom": -2.04, "energy_above_hull_meV_per_atom": 0, "band_gap_eV": 2.07, "gap_is_direct": false, "least_direct_gap_eV": 2.67, "density_g_per_cm3": 5.52, "volume_Å3_per_atom": 33.2, "magnetic_order_without_4f_moments": "none", "dimensions_of_bonding": 3, "is_polar": false, "nearest_neighbours_Å": {"Sm–Se": 2.94, "Cs–Se": 3.58}, "neighbours": {"Cs": "6 Se at 3.58 Å", "Sm": "6 Se at 2.94 Å [SmSe₆ octahedron, angles 86 to 94°]", "Se": "3 Sm at 2.94 Å and 3 Cs at 3.58 Å"}, "lowest_mixture_of_other_formulas": [{"formula": "Cs3Sm7Se12", "space_group": "Pmn2_1", "share_of_atoms": 0.786, "formation_energy_eV_per_atom": -2.116, "structure_is_from": "the Materials Project"}, {"formula": "Cs2Se", "space_group": "Pnma", "share_of_atoms": 0.214, "formation_energy_eV_per_atom": -1.319, "structure_is_from": "the Materials Project"}], "energy_above_that_mixture_meV_per_atom": -95}, "notes_on_the_results": {"notes": ["Through its 6 Se, Sm shares edges with 6 Sm. That count leaves out Cs.", "The relaxed crystal is itself among the listed phases, one built by analogy with a form of RbSmSe₂.", "No moments survive from a start with parallel spins.", "The band gap is indirect, from Γ to the zone-boundary point k = (0, 0.5, 1). The least direct gap lies at the zone-boundary point k = (0, 0.5, 1). Here k is in the reciprocal axes of the conventional cell."], "on_the_method": {"known_error": "On compounds with a large volume per atom in our tests, it missed measured formation enthalpies by 0.06 eV per atom and volumes by 1.7% on average. Its competing phases and elements may have used any of our builds. Put on one zero, their energies agreed within 0.13 meV per atom in nine of ten, but about one magnetic run in fifty ended in another state."}}, "run_times": {"relaxation_and_ground_state": ["The learned potential PET-OMat, first guess at the structure, which DFT may not use (4 atoms): 9 s on 4 vCPUs (AMD EPYC).", "Our DFT code, r²SCAN+rVV10 single point, 2 runs (4 atoms): 5 s (338 k-points) and 12 s (81 k-points, spin-polarised) on 4 vCPUs (Intel Xeon).", "Our DFT code, r²SCAN+rVV10 relaxation (4 atoms, 81 k-points, 4 steps): 6 s on 4 vCPUs (Intel Xeon 6975P-C).", "Our DFT code, r²SCAN+rVV10 single point with band energies, 2 runs (4 atoms, 81 k-points): 4 s (bands at 51 k-points) and 4 s (bands at 8 k-points) on 4 vCPUs (AMD EPYC 9R45).", "Together these used 2.7 vCPU-minutes."]}}